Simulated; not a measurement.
{"property": "migration barrier of a dopant or an impurity", "host": "TiSi2", "host_structure": "C54", "guest": "Sn", "defect": "Sn on a site of Ti, paired with a vacancy of Ti", "definition": "The highest point of the lowest path that was found on which the guest can travel without end in at least one direction, counted from the defect's lowest form (a form is a relaxed local minimum). As for diffusion in equilibrium, the path needn't pass through that form, though a guest that starts there has to get out of it first. Only paths on which the vacancy stays within 4.9 Å of the guest's site count, so the path has any way that the vacancy needs round the guest as well as their exchange. At most one host atom may be on a site of another element, and it has to stay near the guest. It leaves out the energy to form the vacancy.", "method": "Plane-wave PAW DFT in our DFT code, on the host's r²SCAN lattice, with the supercell fixed and all atoms free. Forms were relaxed from many starts and joined by climbing-image elastic bands, in r²SCAN at 420 eV, in 96 sites with 2×2×2 k-points. In all it took 34 relaxations and 68 bands in r²SCAN. r²SCAN's barrier is from single points on the deciding structures, at 520 eV with 4×4×4 k-points. It has no spin polarisation. There is no zero-point, thermal, spin–orbit or added dispersion term.", "known_errors": "r²SCAN missed 10 measured activation energies of solutes in Cu and Al by 0.23 eV on average (at worst 0.56 too low). No other host was checked. The search can miss a lower form or path. A second one, with other random starts and twice the effort, moved 3 of 97 barriers by over 0.1 eV. VASP, on the same structures, came within 0.02 eV of 18 r²SCAN barriers of closed-shell defects in hosts with a gap, on average, and 0.11 at worst.", "migration_barrier_eV": {"r2SCAN": 4.06}, "r2SCAN_barrier_is_for_travel": "along [1 0 1]", "highest_hop_in_which_the_guest_moves": {"top_over_the_lowest_form_eV": {"r2SCAN": 0.96}, "top_over_its_own_lower_end_in_r2SCAN_as_relaxed_eV": 0.94}, "directions": {"about": "These are r²SCAN's as relaxed, and those by extent count from form A. Directions and planes are in the conventional cell, and stand for their equivalents, which together may span more dimensions than one path does. All but the lowest had a lighter search, and so are upper bounds.", "r2SCAN_barriers_by_extent_of_travel_eV": {"along [1 0 1]": 4.01, "in all three dimensions": 4.29}}, "path": {"about": "Structures and energies here are r²SCAN's as relaxed, before the final single points, and energies count from form A. A letter stands for all of a form's copies by symmetry, and a hop may be taken either way. Up to five of the lowest forms are listed, with those on the path. Other atoms than those named may lie well off their sites.", "forms": {"A": {"r2SCAN_energy_eV": 0.0, "is": "Sn on a site of Ti, with a site of Ti empty 3.2 Å from its own. Nearest to the guest are 10 Si at 2.73 to 3.01 Å and 3 Ti at 3.16 to 3.22 Å."}, "B": {"r2SCAN_energy_eV": 0.06, "is": "Sn on a site of Ti, with a site of Ti empty 4.9 Å from its own. Nearest to the guest are 10 Si at 2.72 to 3.05 Å and 4 Ti at 3.11 to 3.29 Å."}, "C": {"r2SCAN_energy_eV": 0.1, "is": "Sn on a site of Ti, with a site of Ti empty 4.7 Å from its own. Nearest to the guest are 10 Si at 2.72 to 3.05 Å and 4 Ti at 3.12 to 3.26 Å."}, "D": {"r2SCAN_energy_eV": 0.16, "is": "Sn 0.4 Å from a site of Si, with a site of Ti empty 2.5 Å from its own, and a host atom on another element's site. Nearest to the guest are 9 Si at 2.68 to 3.27 Å and at least 3 Ti at 2.84 to 2.99 Å."}, "E": {"r2SCAN_energy_eV": 0.27, "is": "Sn on a site of Ti, with a site of Ti empty 4.8 Å from its own. Nearest to the guest are 4 Si at 2.74 to 2.75 Å, 6 Si at 2.95 to 3.09 Å and 4 Ti at 3.15 to 3.20 Å."}, "F": {"r2SCAN_energy_eV": 0.56, "is": "Sn 0.4 Å from a site of Si, with a site of Ti empty 2.5 Å from its own, and a host atom on another element's site. Nearest to the guest are 8 Si at 2.66 to 3.14 Å and 3 Ti at 2.77 to 2.94 Å."}, "G": {"r2SCAN_energy_eV": 1.3, "is": "Sn on a site of Si, with a site of Ti empty 2.5 Å from its own, and a host atom on another element's site. Nearest to the guest are 5 Si at 2.73 to 2.89 Å, 3 Ti at 2.78 to 2.90 Å and 5 Si at 3.16 to 3.39 Å."}}, "hops": [{"hop": 1, "between": ["A", "A"], "largest_moves": "Sn by 3.1 Å", "r2SCAN_energies_along_it_eV": [0.0, 0.16, 0.5, 0.8, 0.94, 0.8, 0.5, 0.16, 0.0]}, {"hop": 2, "between": ["A", "B"], "largest_moves": "Ti by 3.3 Å", "r2SCAN_energies_along_it_eV": [0.0, 0.75, 2.6, 3.8, 4.01, 3.82, 3.18, 1.65, 0.45, 0.06], "is_the_highest": true}, {"hop": 3, "between": ["B", "F"], "largest_moves": "Si by 2.3 Å and Sn by 2.1 Å", "r2SCAN_energies_along_it_eV": [0.06, 0.17, 0.42, 0.58, 0.72, 0.65, 0.63, 0.58, 0.56]}, {"hop": 4, "between": ["F", "G"], "largest_moves": "Si by 2.3 Å, Si by 1.8 Å and Si by 1.3 Å", "r2SCAN_energies_along_it_eV": [0.56, 0.59, 0.97, 1.62, 1.89, 1.77, 1.5, 1.35, 1.3]}, {"hop": 5, "between": ["G", "F"], "largest_moves": "Si by 1.8 Å and Sn by 0.5 Å", "r2SCAN_energies_along_it_eV": [1.3, 1.38, 1.29, 1.03, 0.73, 0.57, 0.56]}], "a_sequence_of_hops_that_repeats": [1, 2, 3, 4, 5, 3, 2], "at_the_highest_saddle": "Nearest to the guest are 10 Si at 2.68 to 3.11 Å, 1 Ti at 3.07 Å and 2 Ti at 3.29 to 3.32 Å."}, "r2SCAN_as_relaxed_by_sites_in_the_supercell_eV": {"96": 4.01}, "structures": {"about": "The cells are the host's r²SCAN ones. The atoms are those within 4.5 Å of the guest, in Å from it, as r²SCAN relaxed them. The saddle needn't lie beside the lowest form.", "space_group": "Fddd (70)", "conventional_cell_ang": [[4.78, 0.0, 0.0], [0.0, 8.231, 0.0], [0.0, 0.0, 8.519]], "supercell_ang": [[0.0, 8.231, -8.519], [0.0, -8.231, -8.519], [-9.56, 8.231, 0.0]], "lowest_form": ["Sn 0.00 0.00 0.00", "Si 1.35 -0.85 -2.22", "Si 1.29 0.84 2.27", "Si -1.24 -0.86 2.31", "Si -1.26 0.98 -2.25", "Si -2.48 -1.58 -0.12", "Si -2.54 1.50 0.11", "Si 2.59 1.48 -0.02", "Si -0.04 -3.00 0.01", "Si 2.62 -1.46 0.11", "Si 0.03 3.01 0.04", "Ti 1.19 2.05 -2.08", "Ti 1.19 -2.05 2.13", "Ti -1.14 2.09 2.17", "Si 1.22 -3.38 -2.12", "Si -1.18 3.44 -2.09", "Si -1.18 -3.39 2.17", "Si -3.55 -0.68 -2.14", "Si 1.25 3.40 2.15", "Si -3.55 0.70 2.19", "Si 3.62 0.70 -2.13", "Si 3.65 -0.68 2.20", "Si -0.07 -1.40 -4.17", "Si 0.06 1.32 -4.28"], "highest_saddle": ["Sn 0.00 0.00 0.00", "Si 1.52 -0.86 -2.03", "Si -1.11 -0.89 2.41", "Si 1.37 0.75 2.34", "Si -2.48 1.44 0.24", "Si -2.43 -1.58 -0.09", "Si -1.37 0.71 -2.46", "Si 0.13 2.95 0.15", "Si 0.07 -2.96 0.09", "Si 2.68 1.41 0.11", "Ti 1.29 1.98 -1.97", "Si 2.72 -1.50 0.21", "Ti -1.06 2.09 2.31", "Ti 1.30 -2.08 2.24", "Si -1.06 3.35 -1.99", "Si -3.61 -0.42 -1.94", "Si 1.32 -3.41 -2.01", "Si -3.45 0.64 2.35", "Si -1.07 -3.41 2.27", "Si 1.37 3.33 2.26", "Si 3.72 0.63 -1.99", "Si 0.21 -1.45 -4.05", "Ti -2.22 -1.76 -3.35", "Si 0.20 1.38 -4.19", "Si 3.73 -0.72 2.30"]}, "warnings_in_any_run_including_those_set_aside": {"cutoff_below_recommended": "The cutoff of 420 eV is below the recommended 500 eV.", "neb_electronic_states": "The barrier may be based on energies from two different electronic states.", "neb_end_point": "The last end point is at least 1.911 eV higher than another geometry on the same side of the energy maximum, so the barrier from this end point is underestimated."}, "run_times": ["a stretch of the search, which is many r²SCAN relaxations and elastic bands, in our DFT code, 5 runs (95 atoms): 1,623 to 6,403 s each on 16 vCPUs (AMD EPYC).", "r²SCAN single point, at the higher cutoff and on the finer mesh, in our DFT code, 6 runs (95 atoms): 122 to 175 s each on 16 vCPUs (AMD EPYC)."]}